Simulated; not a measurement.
{"formula": "MgHF3", "space_group": "P2_1/m", "property": "refractive index and optical absorption", "method": {"name": "r²SCAN+rVV10 by independent particles, moved to HSE06's gap, without excitons, local fields, phonons or spin–orbit coupling", "program": "dft", "known_error": "In our tests on 54 crystals with direct gaps over 1.2 eV, it missed the refractive index measured below the gap by 3% on average, while Abbe numbers were about a quarter too high, and absorption near the edge was often only half the measured."}, "notes": ["Local fields would lower the index and the absorption most for light polarised perpendicular to its layers. In our tests on four layered semiconductors, that index less the one within the layers was 0.2 to 0.6 too high, so a large birefringence may be half the real one, and a small one many times too small or of the wrong sign.", "The onsets rest on HSE06's gap, which is too narrow in such halides, and leave out excitons, which lower a real edge and so take back part of that error. In our tests on five, that gap lay from 1.5 eV under the measured edge of absorption to 0.3 above it.", "The remaining notes are on the crystal's structure and ground state.", "The gap of a halide in r²SCAN+rVV10 is typically 25 to 35% too narrow, by our tests."], "values": {"refractive_index_at_long_wavelengths": 1.35, "electronic_permittivity": 1.83, "refractive_index_at_589_nm": 1.36, "refractive_index_at_589_nm_by_polarisation": {"at 18° from a": 1.33, "along b": 1.34, "at 25° from c": 1.4}, "birefringence_at_long_wavelengths": 0.064, "birefringence_at_589_nm": 0.064, "abbe_number": 130, "onset_of_direct_absorption_at_1_per_μm_eV": 9.67, "onset_above_band_gap_eV": 0.09, "onset_of_direct_absorption_at_10_per_μm_eV": 10.46, "direct_absorption_at_589_nm_per_μm": 0, "efficiency_of_an_ideal_solar_cell_0.5_μm_thick_by_direct_absorption_percent": 0.0}, "structure": {"cell": {"a": 4.725, "b": 3.061, "c": 7.002, "beta": 83.26}, "sites": [["Mg", "2e", 0.0638, 0.25, 0.1793], ["H", "2e", 0.2699, 0.25, 0.4993], ["F", "2e", 0.1195, 0.25, 0.6712], ["F", "2e", 0.3583, 0.25, 0.3603], ["F", "2e", 0.785, 0.25, 0.9827]], "relaxed_in": "r²SCAN+rVV10", "starting_structure": "a calculated one from the Alexandria database"}, "ground_state": {"method": "r²SCAN+rVV10", "program": "dft", "energy_above_hull_meV_per_atom": 54, "magnetic_order": "none"}, "notes_on_the_results": {"notes": ["Every transition is moved up by 1.49 eV, which makes the least direct gap 9.57 eV, as in HSE06. That is also its band gap.", "The transition across r²SCAN+rVV10's least direct gap, at Γ, is allowed: its Kane energy 2|p|²/m is 1.40 eV, as a mean over polarisations.", "Some polarisation reaches 1 per μm at 9.59 eV, and at 10.16 eV all of them do, a spread of 0.57 eV. The first polarisation lies at 23° from a and the last at 12° from c, 86° apart.", "Up to 17 eV, the mean ε₂, smoothed by 0.1 eV, has a peak of 1.2 at 16.4 eV."]}, "run_times": {"this_property": ["HSE06 single point with band energies (10 atoms, 72 k-points, bands at 4 k-points): 8 s on 16 vCPUs (Intel Xeon).", "r²SCAN+rVV10 single point with independent-particle optics (10 atoms, 168 k-points, 42-point k-mesh for the optics, 62 bands, k·p interpolation between the k-points): 17 s on 4 vCPUs (Intel Xeon).", "r²SCAN+rVV10 single point with independent-particle optics (10 atoms, 168 k-points, 1 k-point for the optics, 21 empty bands): 11 s on 4 vCPUs (Intel Xeon).", "Together these used 4.0 vCPU-minutes."]}}